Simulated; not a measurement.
{"formula": "Y4PdGa12", "space_group": "Im-3m", "property": "electron–phonon coupling and superconductivity", "method": {"name": "Harmonic phonons and their coupling to the electrons by linear response in r²SCAN, without spin–orbit coupling, and then the isotropic Eliashberg equations, with an assumed μ* of 0.13, the conventional value (arXiv:cond-mat/9604124), which we take at the phonons' root mean square energy", "program": "dft", "known_error": "In our tests on 39 superconductors it gave 0.3 to 5.5 times the measured transition temperature, and typically 1.3 times, on 20 its λ was typically 1.5 times the value inferred from experiment, and a few metals that hardly superconduct, or don't, got transitions of up to 12 K."}, "notes": ["The mesh of phonons stands for a supercell 15 Å wide. The electrons' smearing of 0.4 eV, with which the phonons were calculated, can hide a weak charge-density wave. For the sums over the Fermi surface, the phonons and their coupling were interpolated onto a much denser mesh.", "A transition temperature of zero means that none was found down to 0.1 K."], "structure": {"cell": {"a": 8.581}, "sites": [["Y", "8c", 0.25, 0.25, 0.25], ["Pd", "2a", 0, 0, 0], ["Ga", "12d", 0.25, 0, 0.5], ["Ga", "12e", 0.2977, 0, 0]], "relaxed_in": "r²SCAN", "starting_structure": "a calculated one from the Materials Project"}, "values": {"electron_phonon_coupling_lambda": 0.31, "lambda_by_the_element_that_moves": {"Y": 0.08, "Pd": 0.02, "Ga": 0.21}, "three_lowest_branches_share_of_lambda_percent": 13, "most_strongly_coupled_share_of_the_zone_that_gives_half_of_lambda_percent": 46, "superconducting_temperature_K": 0.0, "superconducting_temperature_at_other_mu_star_K": {"0.10": 0, "0.16": 0}, "superconducting_temperature_anisotropic_K": 0.0, "sommerfeld_coefficient_with_phonon_enhancement_mJ_per_K2_per_mol_of_formula_units": 11, "states_of_both_spins_at_fermi_level_per_eV_per_atom": 0.22, "plasma_energy_eV": 3.6, "root_mean_square_fermi_speed_1e6_m_per_s": 0.65, "coupling_weighted_logarithmic_mean_phonon_energy_meV": 15, "coupling_weighted_root_mean_square_phonon_energy_meV": 17, "lambda_times_mean_square_phonon_energy_meV2": 89, "phonon_energy_below_which_half_of_lambda_lies_meV": 16, "highest_phonon_energy_meV": 27}, "ground_state": {"method": "r²SCAN", "program": "dft", "energy_above_hull_meV_per_atom": 0, "magnetic_order": "none"}, "notes_on_the_results": {"notes": ["With an eighth of the points on the mesh for the Fermi surface, λ comes out within 1%. The full mesh's density of states is within 3% of the converged one. The phonons' own mesh wasn't refined."]}, "run_times": {"this_property": ["r²SCAN single point, 2 runs (17 atoms): 9 s (3×3×3 k-mesh) and 21 s (7×7×7 k-mesh) on 4 vCPUs (AMD EPYC).", "r²SCAN relaxation (17 atoms, 5×5×5 k-mesh, 2 steps): 6 s on 16 vCPUs (AMD EPYC).", "r²SCAN DFPT electron–phonon coupling with its ground state, Boltzmann resistivity and Eliashberg equations (17 atoms, 4×4×4 k-mesh, 2×2×2 q-mesh, 12×12×12 fine k- and q-mesh): 40 min on 60 vCPUs (Intel Xeon).", "Together these used 40 vCPU-hours."]}}